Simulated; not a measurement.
{"formula": "Li2Nd2Ge3", "space_group": "Cmcm", "property": "orbital make-up of the electronic states", "method": {"name": "r²SCAN, with Löwdin's projections of the states", "program": "our DFT code", "known_error": "In our tests on 61 crystals, our DFT code and VASP agreed within 0.05 eV on a centre and 1 point on a share nine times in ten, but another choice of orbitals often changes a share by 10 to 60% of itself, and typically moves a centre by 0.1 eV, or by 0.3 for an early metal's d and 0.7 for a metal's p."}, "notes": ["Our DFT code projects the states on free atoms' orbitals, made orthogonal by Löwdin's method, and our own script averages over energy, so counts and shares are approximate.", "A shell's centre is the mean energy of the middle 80% of its filled states, over all its element's atoms, and its marks are the means around their 10% and 90% points. Its count includes its share of the bonds, so a formally empty shell has one too.", "Energies are from the Fermi level, and states are counted down to −17 eV. A shell may have gaps between its marks, so its centre is a mean and needn't be a level. Weight in a distant band can pull a mark far out, and the centre too.", "Densities of states are of both spins, and are converged to about 5%, except beside narrow peaks and in dips. Those at the Fermi level are averaged over about 0.1 eV, so beside a steep edge they take in its tail.", "The rest of the states lies in shells that aren't named, such as most elements' outer s, or in no orbital, as between the atoms. Most metals' empty p shells aren't projected on, so their neighbours' counts and shares take in part of that weight.", "The d shell of Nd is wide enough to take in part of the neighbours' states, so its weight in the filled states and at the Fermi level can be too high.", "The remaining notes are on the crystal's structure and ground state.", "Nd is calculated as trivalent, with its 4f electrons held in the core, so their moment and levels are left out. Its PAW file is pslibrary's, regenerated with an added f projector that was set by agreement with VASP."], "values": {"filled_shells": {"Nd 5d": {"electrons_per_atom": 2.2, "centre_eV": -2.24, "lower_mark_eV": -7.1, "upper_mark_eV": -0.7}, "Ge 4s": {"electrons_per_atom": 1.4, "centre_eV": -8.49, "lower_mark_eV": -10.9, "upper_mark_eV": -5.5}, "Ge 4p": {"electrons_per_atom": 3.1, "centre_eV": -2.37, "lower_mark_eV": -5.3, "upper_mark_eV": -1.0}}, "states_at_the_fermi_level_per_eV_per_atom": 0.17, "mean_states_per_eV_per_atom_in_ranges_from_the_fermi_level": {"−1.5 to 0 eV": 0.44, "−0.3 to 0 eV": 0.13, "0 to 0.3 eV": 0.21, "0 to 1.5 eV": 0.32}, "shares_at_the_fermi_level_percent": {"Nd 5d": 54, "Ge 4p": 38, "Ge 4s": 2, "the rest": 7}, "states_at_the_fermi_level_per_eV_per_atom_of_its_element": {"Nd 5d": 0.31, "Ge 4s": 0.008, "Ge 4p": 0.15}}, "structure": {"cell": {"a": 4.441, "b": 18.715, "c": 6.928}, "sites": [["Li", "8f", 0, 0.1907, 0.0615], ["Nd", "4c", 0, 0.3419, 0.25], ["Nd", "4c", 0, 0.5525, 0.25], ["Ge", "4c", 0, 0.7201, 0.25], ["Ge", "8f", 0, 0.0614, 0.5683]], "relaxed_in": "r²SCAN", "starting_structure": "a measured one from the Crystallography Open Database"}, "ground_state": {"method": "r²SCAN", "program": "our DFT code", "energy_above_hull_meV_per_atom": 0, "magnetic_order_without_4f_moments": "none"}, "notes_on_the_results": {"notes": ["Within 1.5 eV of the Fermi level the density of states, per eV and atom and averaged over about 0.1 eV, is highest (0.96) at −1.35 eV. It stays above half of that from −2.12 to −0.98 eV, which reaches beyond those 1.5 eV. Within 1.5 eV of the Fermi level it is lowest (0.13) at −0.20 eV."]}, "run_times": {"this_property": ["Our DFT code, r²SCAN single point with density of states (14 atoms, 320 k-points, 2,250-point k-mesh for the density of states): 81 s on 16 vCPUs (AMD EPYC)."]}}